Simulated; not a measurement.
{"formula": "LuCo3", "space_group": "R-3m", "property": "relaxed structure and ground state", "method": {"name": "r²SCAN+D3", "program": "dft", "in_general": "The crystal is relaxed with density functional theory in a plane-wave PAW code, using r²SCAN+D3, with spin. That is r²SCAN, a meta-GGA functional, with the D3(BJ) correction for dispersion forces. DFT starts from a learned potential's guess (PET-MAD or PET-OMat) where that lies near the starting structure, and from the starting structure too where the guess goes far. A few collinear magnetic orders are tried wherever a moment survives, and the relaxation keeps the starting symmetry unless such an order lowers it. All this is at 0 K, for perfectly ordered crystals, without zero-point energy, spin–orbit coupling or a Hubbard U. D3 adds an attraction between pairs of atoms, whose strength goes by their elements and their numbers of neighbours. It is used with Becke–Johnson damping and without its three-body term. D4 has one, but its pair terms differ too, since they depend on charges and have other fitted numbers. In the binding between layers, chains or molecules, that difference outweighed the triples in about half of 38 crystals that we compared. For some elements the pairs' strength can change abruptly with the number of neighbours, which put steps of up to 75 meV per atom in the energies of their measured crystals as we scaled the cells. Such steps turned up with Cr, Mn, Fe, Co, Ni, Ge, Mo, Tc, Ru, Pd, In, Sn, W, Re, Tl and Pb, though seldom with some of them.", "caveats": ["In our tests, without D3, r²SCAN made most magnetic metals' net moments too large, a few by over half. A weak moment can be several times too large, and even a large one may not be real.", "r²SCAN puts the magnetic metals Cr, Fe and Co too low in energy beside many of their compounds, so one that has been made can seem unstable, most of all where that element is among its competing phases. In our tests, the formation energies of CoSb, Co₂P, Zr₂Co, HfCo₂, FeGe, FeSi and Cr₃Si lay about 0.1 to 0.2 eV per atom above measured ones, but those of Pt's alloys with Cr or Fe (CrPt₃, FePt, FePt₃ and Fe₃Pt) lay about as far below."]}, "notes": ["r²SCAN puts the magnetic metals Cr, Fe and Co too low in energy beside many of their compounds, so one that has been made can seem unstable, most of all where that element is among its competing phases. In our tests, the formation energies of CoSb, Co₂P, Zr₂Co, HfCo₂, FeGe, FeSi and Cr₃Si lay about 0.1 to 0.2 eV per atom above measured ones, but those of Pt's alloys with Cr or Fe (CrPt₃, FePt, FePt₃ and Fe₃Pt) lay about as far below.", "In our tests, without D3, r²SCAN made most magnetic metals' net moments too large, a few by over half. A weak moment can be several times too large, and even a large one may not be real.", "The dispersion term of r²SCAN+D3 can change abruptly with an atom's number of neighbours. As we scaled measured crystals' cells, this put steps of up to 15 meV per atom in the energies of some with Co. We didn't check this crystal or its elements' references for such a step. One could make its cell and energy wrong."], "structure": {"cell": {"a": 4.938, "c": 23.503}, "sites": [["Lu", "3a", 0, 0, 0], ["Lu", "6c", 0, 0, 0.1415], ["Co", "3b", 0, 0, 0.5], ["Co", "6c", 0, 0, 0.3311], ["Co", "18h", 0.1674, 0.8326, 0.2509]], "relaxed_in": "r²SCAN+D3", "starting_structure": "a calculated one from the Materials Project", "before_relaxation": {"space_group": "R-3m", "cell": {"a": 4.92, "c": 24.166}, "sites": [["Lu", "3a", 0, 0, 0], ["Lu", "6c", 0, 0, 0.1397], ["Co", "3b", 0, 0, 0.5], ["Co", "6c", 0, 0, 0.3346], ["Co", "18h", 0.1652, 0.8348, 0.2514]]}}, "values": {"volume_Å3_per_atom": 13.78, "density_g_per_cm3": 10.59, "formation_energy_eV_per_atom": -0.165, "band_gap_eV": 0.0, "magnetic_order": "ferromagnetic", "net_spin_moment_μB_per_formula_unit": 4.19, "largest_atomic_spin_moment_μB": 1.83}, "notes_on_the_results": {"notes": ["Relaxed LuCo₃: space group R-3m, 12 atoms in the primitive cell, 13.78 Å³ per atom, 10.59 g/cm³", "Neighbours: Lu1 has 18 Co (6 at 2.85 and 12 at 3.14 Å) and 2 Lu at 3.33 Å. Lu2 has 12 Co (6 at 2.83, 3 at 2.91 and 3 at 2.94 Å) and 4 Lu (3 at 3.09 and 1 at 3.33 Å). Co1 has 6 Co at 2.44 Å and 6 Lu at 2.91 Å [icosahedron]. Co2 has 9 Co (3 at 2.37, 3 at 2.44 and 3 at 2.85 Å) and 3 Lu at 2.85 Å. Co3 has 7 Co at 2.37 to 2.48 Å and 5 Lu (2 at 2.83, 1 at 2.94 and 2 at 3.14 Å) [icosahedron].", "Formation energy: −0.165 eV per atom, from hcp Lu (space group P6_3/mmc, ferromagnetic in r²SCAN+D3, unlike the real metal; the moments lower it by about 25 meV per atom) and ferromagnetic fcc Co (space group Fm-3m; r²SCAN+D3 puts this form 24 meV per atom lower than hcp Co).", "Magnetism: ferromagnetic, with a net moment of 4.19 μB per formula unit (μ₀M = 0.886 T). The moments within atomic spheres, whose radii are about 0.4 of each atom's shortest bond and so grow with it, are Lu1 −0.21, Lu2 −0.24, Co1 1.75, Co2 1.83, Co3 1.66 μB.", "This is the lowest state found from 14 collinear starts. On the structure relaxed from parallel spins, rougher runs with fewer k-points give the states these energies in meV per Co, by the share of pairs that are opposed: parallel, 0; none of Co2–Co3 at 2.37 Å, none of Co1–Co3 at 2.44 Å, all of Co2–Co3 at 2.44 Å and all of Co1–Co2 at 3.97 Å, +78; 1/3 of Co2–Co3 at 2.37 Å, none of Co1–Co3 at 2.44 Å, none of Co2–Co3 at 2.44 Å and none of Co1–Co2 at 3.97 Å, +91; all of Co2–Co3 at 2.37 Å, none of Co1–Co3 at 2.44 Å, none of Co2–Co3 at 2.44 Å and none of Co1–Co2 at 3.97 Å, +123. With each relaxed and with the full k-points, the best other state lies 68 meV per Co higher. The list leaves out further states, from +104 up.", "Band gap (r²SCAN+D3): none, so it is a metal. The density of states at the Fermi level, averaged over about 0.1 eV, is 1.03 per eV per atom. Its spin polarisation is 63%, in favour of the minority spin."]}, "run_times": {"this_calculation": ["r²SCAN+D3 single point, 4 runs (12 atoms): from 21 s (64 k-points, spin-polarised) to 78 s (196 k-points, spin-polarised, light settings) on 4 vCPUs (Intel Xeon), summing to 2.9 min.", "r²SCAN+D3 single point, 5 runs (spin-polarised): from 10 s (24 atoms, 98 k-points, light settings) to 41 s (24 atoms, 338 k-points) on 16 vCPUs (Intel Xeon), summing to 2.2 min.", "r²SCAN+D3 relaxation (12 atoms, 256 k-points, spin-polarised, 9 steps): 3.2 min on 16 vCPUs (Intel Xeon).", "r²SCAN+D3 single point, 5 runs (12 atoms, spin-polarised, light settings): from 72 s to 8.5 min (both of those: 196 k-points) on 4 vCPUs (Intel Xeon), summing to 16 min.", "r²SCAN+D3 single point, 5 runs (spin-polarised): from 52 s to 4.4 min (both of those: 12 atoms, 196 k-points, light settings) on 16 vCPUs (Intel Xeon), summing to 10 min.", "r²SCAN+D3 relaxation, 3 runs (spin-polarised): from 41 s (24 atoms, 128 k-points, 6 steps) to 88 s (12 atoms, 256 k-points, 12 steps) on 16 vCPUs, summing to 2.9 min.", "r²SCAN+D3 single point with band energies (12 atoms, 500 k-points, bands at 150 k-points, spin-polarised): 72 s on 16 vCPUs (Intel Xeon).", "s-dftd3, D3 dispersion energies at several volumes (12 atoms): 2 s on 4 vCPUs (AMD EPYC).", "Together these used 6.5 vCPU-hours."]}}